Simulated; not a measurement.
{"film": "amorphous In–Ga–Zn oxide (In:Ga:Zn = 2:1:2)", "defect": "an oxygen vacancy", "method": "Plane-wave PAW DFT in VASP 6.6.1, with the potentials In_d, Ga_d_GW, Zn, O and H, at 450 eV, in a periodic amorphous cell of about 72 metal atoms, made self-consistent at the one k-point (¼, ¼, ¼). Each run begins with a rough one in PBEsol, which in a charged cell gives a BRMIX warning, as it starts from neutral atoms. Every run is a single point at a structure that r²SCAN relaxed in our DFT code, in a cell that a learned potential had quenched. A defect's structure is a minimum from a search about one site. It needn't be the lowest there, nor its charge the stable one. The cell has one defect for about 100 O, and a uniform background cancels any charge. Its O are matched to the perfect film's by the least movement, which also names any vacant site, and a distance from the defect is from the nearest of that site and its H. r²SCAN and LAK are meta-GGAs, and HSE06 is a screened hybrid. A quadrupole coupling, as NMR sees it, is C_Q = eQV_zz/h, where V_zz is the largest principal value in size of the electric field gradient at the nucleus, with the atoms at rest and no spin. η is that tensor's asymmetry, from 0 to 1, and near 1 the sign of C_Q means little. Q is 2.85783 for ²H, −25.58 for ¹⁷O, 772 for ¹¹⁵In, 107 for ⁷¹Ga and 122 for ⁶⁷Zn, in mb (Pyykkö, Mol. Phys. 116, 1328, 2018), the last good to 8%. The cores are frozen, so their polarisation is left out. The atoms described are any H, any hydroxyl's O, the nearest metal to any H on metal and, where electrons are trapped, the nearby metal or pair of metals whose spheres gain most s electrons in r²SCAN. Beside an H, those must also match the metals that hold the electrons in our DFT code. If that leaves no O or no metal, the most changed one is added, which is that within 4 Å whose 1s level the defect moves most, up or down. In, Ga and Zn count as bonded to O within 2.65, 2.35 and 2.5 Å, and to H within 2.45, 2.2 and 2.25, and H to O within 1.3.", "film's_making": "The film is modelled by 7 cubic, periodic and stoichiometric cells of 161 atoms, with no surface and no hydrogen of their own. A learned potential cooled each from a melt, at 10 K/ps from 1,900 to 700 K, at no pressure. 1 more of this film's cells was dropped for beginning to crystallise. r²SCAN relaxed the cells to zero pressure, though a cube keeps a shear stress of about 1 GPa, and aged them: it put a vacancy (neutral, and +2) or a proton at each O, or a hydride beside each metal atom, relaxed, undid that and relaxed again, and kept any form that was over 0.04 eV lower with no O–O or metal–metal bond. A wider search can still find lower ones. A sputtered or ALD film isn't made so, and its structure may differ.", "known_errors": "Against PySCF's r²SCAN with all electrons in 11 small molecules, the gradients at In, Ga and Zn were on average 10 to 12% too small with the usual potentials, and 2 to 4% with semicore ones, which free the next s and p shells. With either they were about 4% too small at O, and 3% too large at H. In four cells of amorphous InGaZnO₄, semicore potentials raised In's by 10%, Ga's by 9% and Zn's by 4%. No value here is corrected for that. In five defects' cells with the usual potentials, a cutoff of 600 eV or four k-points moved an element's in r²SCAN by under 1% on average. No larger cell was tried, and no second code has repeated a film.", "lab_check": "Against seven measured couplings of Zn, Ga and O in crystalline oxides and hydroxides, r²SCAN's median miss was 20%, which misses our bar of 15%, LAK's 20% and HSE06's 18%. r²SCAN's were 20 to 26% too small at three Ga, 43% at the one Zn, and up to 17% too large at three O. With semicore potentials, which we tried afterwards, its median miss was 18%. We found none at In or H, or in a film.", "series": "Quadrupole couplings: oxygen vacancies in amorphous In–Ga–Zn oxide (In:Ga:Zn = 2:1:2)", "cell": {"name": "cell 2, site 87", "atoms_with_no_defect": "In28 Ga14 Zn28 O91", "side_Å": 12.71, "film's_density_g/cm³": 6.03}, "charge": "0", "metals_about_the_vacant_site_in_the_perfect_film": "InGaZn2", "atoms_within_4_Å_of_the_defect_or_described_below,_by_their_numbers_in_this_cell,_xyz_in_Å": "the vacant site: 0.00 0.00 0.00; Zn 67: -0.64 1.22 -0.56; Ga 35: -1.22 -0.82 0.80; In 22: 0.67 -1.01 -1.43; O 71: -0.33 -0.43 2.46; Zn 42: 0.43 1.36 2.13; O 121: -0.23 2.61 0.79; O 104: -0.49 -2.58 0.93; O 140: 0.28 2.29 -1.88; O 156: -2.50 1.45 -1.11; O 135: -0.55 -0.36 -3.07; O 139: -2.75 0.37 1.63; O 102: -2.82 -1.63 0.09; O 91: 2.19 -2.42 -0.66; O 107: -0.21 -2.95 -1.78; O 138: 2.25 -0.12 -2.61; O 81: 2.29 1.29 2.36; Zn 60: 0.64 -2.12 2.85; Zn 57: 1.10 3.46 -0.57; Ga 36: -3.65 1.35 0.33; In 2: -2.41 0.58 -3.02; In 11: -1.97 -3.31 -0.69; In 27: 0.61 1.27 -3.72; In 13: 3.43 -1.78 0.96", "nuclei": [{"nucleus": "¹⁷O of atom 71", "is": "the most changed O within 4 Å", "neighbours_(and_how_many_O_each_metal_has)": "Ga at 1.93 Å (4 O), Zn at 1.98 Å (4 O), Zn at 1.99 Å (5 O), In at 2.17 Å (6 O)", "from_the_defect_Å": 2.52, "in_the_perfect_film": "Ga at 1.93 Å (5 O), Zn at 1.98 Å (5 O), Zn at 2.00 Å (4 O), In at 2.13 Å (6 O)", "moved_from_there_Å": 0.15, "in_the_perfect_film_in_r²SCAN": {"C_Q_MHz": 0.95, "η": 0.66}, "C_Q_MHz": {"r²SCAN": -0.67, "LAK": -0.63, "HSE06": -0.68}, "η": {"r²SCAN": 0.67, "LAK": 0.85, "HSE06": 0.49}}, {"nucleus": "¹¹⁵In of atom 22", "is": "a metal with a share of the trapped electrons", "neighbours": "O at 2.15, 2.15, 2.17 and 2.20 Å; nearest metal Zn at 2.73 Å", "from_the_defect_Å": 1.88, "in_the_perfect_film": "O at 2.08, 2.11, 2.11, 2.13 and 2.16 Å; nearest metal In at 3.25 Å", "moved_from_there_Å": 0.21, "s_electrons_gained_in_r²SCAN": 0.06, "in_the_perfect_film_in_r²SCAN": {"C_Q_MHz": 104, "η": 0.46}, "C_Q_MHz": {"r²SCAN": -82, "LAK": -79, "HSE06": -83}, "η": {"r²SCAN": 0.52, "LAK": 0.54, "HSE06": 0.63}}, {"nucleus": "⁷¹Ga of atom 35", "is": "a metal with a share of the trapped electrons", "neighbours": "O at 1.90, 1.93, 1.93 and 2.11 Å; nearest metal Zn at 2.52 Å", "from_the_defect_Å": 1.67, "in_the_perfect_film": "O at 1.87, 1.88, 1.92, 1.93 and 2.04 Å; nearest metal Zn at 2.82 Å", "moved_from_there_Å": 0.23, "s_electrons_gained_in_r²SCAN": 0.05, "in_the_perfect_film_in_r²SCAN": {"C_Q_MHz": 13.1, "η": 0.86}, "C_Q_MHz": {"r²SCAN": 12.1, "LAK": 11.3, "HSE06": 12.1}, "η": {"r²SCAN": 0.68, "LAK": 0.7, "HSE06": 0.77}}], "other_atoms_within_4_Å": {"columns": "the atom (and its neighbours), its distance from the defect in Å, C_Q in MHz in the perfect film in r²SCAN, the same here in r²SCAN, LAK and HSE06, and η here in r²SCAN", "rows": ["Zn 67 (3 O, was 4 O) 1.49 -15.8 7.8 8.2 8.5 0.90", "Zn 42 (4 O) 2.57 33.2 33.5 34.2 33.9 0.30", "O 121 (InZn3) 2.74 1.48 2.20 2.07 2.33 0.67", "O 104 (In2GaZn) 2.78 -3.97 -3.74 -3.54 -3.94 0.49", "O 140 (InZn3) 2.98 1.79 1.46 1.27 1.55 0.51", "O 156 (InGaZn) 3.10 4.30 3.81 3.52 4.01 0.80", "O 135 (In3) 3.14 -3.81 -3.35 -3.12 -3.53 0.94", "O 139 (InGa2Zn) 3.22 -3.36 -3.12 -2.97 -3.28 0.49", "O 102 (InGaZn) 3.26 2.93 3.29 3.06 3.45 0.67", "O 91 (In3Zn) 3.33 0.79 -1.24 -1.23 -1.21 0.76", "O 107 (In3Ga) 3.45 2.43 2.21 1.98 2.42 0.66", "O 138 (In4) 3.45 -2.47 -2.49 -2.28 -2.70 0.72", "O 81 (GaZn2) 3.53 4.89 4.33 4.04 4.47 0.66", "Zn 60 (5 O) 3.61 16.3 15.1 15.4 15.7 0.42", "Zn 57 (4 O) 3.68 -30.2 28.7 29.1 -29.7 0.99", "Ga 36 (4 O) 3.90 10.0 -6.9 -7.0 -7.2 0.60", "In 2 (5 O) 3.90 185 157 155 165 0.92", "In 11 (5 O) 3.91 -243 -238 -236 -253 0.58", "In 27 (6 O) 3.98 276 270 267 284 0.52", "In 13 (5 O) 3.98 264 275 271 292 0.39"]}, "run_times": ["r²SCAN ground state, with core levels and field gradients, in VASP, 2 runs (160 to 161 atoms): 639 to 728 s each on 16 vCPUs (AMD EPYC).", "LAK ground state, with core levels and field gradients, in VASP (160 atoms): 863 s on 16 vCPUs (AMD EPYC).", "HSE06 ground state, with core levels and field gradients, in VASP (160 atoms): 4,761 s on 16 vCPUs (AMD EPYC)."]}